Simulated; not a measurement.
{"formula": "Cs2(H3PO4)(SeO4)", "space_group": "P2_1/c", "property": "orbital make-up of the electronic states", "method": {"name": "r²SCAN, with Löwdin's projections of the states", "program": "our DFT code", "known_error": "In our tests on 61 crystals, our DFT code and VASP agreed within 0.05 eV on a centre and 1 point on a share nine times in ten, but another choice of orbitals often changes a share by 10 to 60% of itself, and typically moves a centre by 0.1 eV, or by 0.3 for an early metal's d and 0.7 for a metal's p."}, "notes": ["Our DFT code projects the states on free atoms' orbitals, made orthogonal by Löwdin's method, and our own script averages over energy, so counts and shares are approximate.", "A shell's centre is the mean energy of the middle 80% of its filled states, over all its element's atoms, and its marks are the means around their 10% and 90% points. Its count includes its share of the bonds, so a formally empty shell has one too.", "What a shell has below the lowest energy that is counted, as in the 2s bands of N, O and F, is left out, so its count can be short.", "Energies are from the valence-band top, and states are counted down to −12 eV, or −17 for Cs 5p. A shell may have gaps between its marks, so its centre is a mean and needn't be a level. Weight in a distant band can pull a mark far out, and the centre too.", "The shares of the highest filled and the lowest empty state are means over any states that are degenerate with them. Those within 0.3 eV can differ, since a flatter band nearby can outweigh that state.", "The empty d shell of Cs isn't projected on, so the other atoms' shares take in part of that weight.", "These states are calculated without spin–orbit coupling, which would split Cs 5p and Se 4p.", "The remaining notes are on the crystal's structure and ground state.", "The gap in r²SCAN is typically 20 to 30% too narrow, by our tests."], "caution": "Some of these results are doubtful; see the notes after them.", "values": {"filled_shells": {"Cs 5p": {"electrons_per_atom": 6.0, "centre_eV": -5.32, "lower_mark_eV": -5.7, "upper_mark_eV": -4.2}, "H 1s": {"electrons_per_atom": 0.4, "centre_eV": -7.46, "lower_mark_eV": -9.5, "upper_mark_eV": -3.4}, "P 3p": {"electrons_per_atom": 1.1, "centre_eV": -5.28, "lower_mark_eV": -7.8, "upper_mark_eV": -2.0}, "Se 4p": {"electrons_per_atom": 1.4, "centre_eV": -4.62, "lower_mark_eV": -5.9, "upper_mark_eV": -3.2}, "O 2p": {"electrons_per_atom": 5.0, "centre_eV": -2.21, "lower_mark_eV": -6.7, "upper_mark_eV": -0.2}}, "shares_within_0.3_eV_of_the_valence_band_top_percent": {"O 2p": 98, "the rest": 2}, "shares_within_0.3_eV_of_the_conduction_band_bottom_percent": {"O 2p": 28, "H 1s": 3, "the rest": 69}, "shares_of_the_highest_filled_state_percent": {"O 2p": 98, "the rest": 2}, "shares_of_the_lowest_empty_state_percent": {"O 2p": 23, "H 1s": 3, "the rest": 74}}, "structure": {"cell": {"a": 12.243, "b": 7.906, "c": 10.163, "beta": 90.7}, "sites": [["Cs", "4e", 0.0567, 0.1581, 0.3288], ["Cs", "4e", 0.4446, 0.6574, 0.6778], ["H", "4e", 0.1899, 0.0531, 0.0681], ["H", "4e", 0.2354, 0.5098, 0.2678], ["H", "4e", 0.298, 0.626, 0.928], ["P", "4e", 0.1751, 0.6675, 0.4346], ["Se", "4e", 0.3192, 0.1592, 0.5633], ["O", "4e", 0.0863, 0.7058, 0.9244], ["O", "4e", 0.1705, 0.5719, 0.5702], ["O", "4e", 0.1685, 0.5266, 0.3263], ["O", "4e", 0.1996, 0.2471, 0.0804], ["O", "4e", 0.2928, 0.7444, 0.4236], ["O", "4e", 0.3206, 0.061, 0.4193], ["O", "4e", 0.3336, 0.0159, 0.6815], ["O", "4e", 0.4191, 0.2043, 0.0721]], "relaxed_in": "r²SCAN", "starting_structure": "a calculated one from the Materials Project"}, "ground_state": {"method": "r²SCAN", "program": "our DFT code", "energy_above_hull_meV_per_atom": 0, "magnetic_order": "none"}, "notes_on_the_results": {"notes": ["The highest energy at which Cs 5p holds most of the states is −5.10 eV, and the next band begins 0.15 eV above that.", "The rest of the states lies in shells that aren't named, such as most elements' outer s, or in no orbital, as between the atoms. At the conduction-band bottom it is so large that the named shells are a poor description. Most metals' empty p shells aren't projected on, so their neighbours' counts and shares take in part of that weight."]}, "run_times": {"this_property": ["Our DFT code, r²SCAN single point with density of states (60 atoms, 36 k-points, 210-point k-mesh for the density of states): 3.7 min on 16 vCPUs (AMD EPYC)."]}}